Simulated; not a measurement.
{"formula": "FeF2", "space_group": "Pbca", "property": "Bader charges", "method": {"name": "r²SCAN+U (U = 2.5 eV on Fe), with Bader's analysis of the density", "program": "our DFT code", "known_error": "In our tests on over 100 crystals, our DFT code's and VASP's mean charges of an element differed by 0.01 e in the median, and by about 0.3 e at most, in perchlorates, where our DFT code's match a calculation with all the electrons."}, "notes": ["A Bader charge is not an oxidation state: in a salt it's usually smaller, and in an alloy it also counts how the atoms share the space.", "Our own script averages the atoms' charges, and gives any maximum of the density on a bond between two like atoms of a non-metal or metalloid to those atoms.", "The remaining notes are on the crystal's structure and ground state.", "In our tests on five chlorides and bromides, the gap in r²SCAN with a U was up to 1.5 eV too narrow. We have tested no fluoride, whose gap may be several eV too narrow.", "r²SCAN+U can choose the wrong magnetic order, or give one to a crystal that really has none.", "With a U, an order of the d orbitals can distort a crystal far more than it really does."], "caution": "The crystal's structure or ground state is in some doubt; see the notes after the results.", "values": {"mean_charges_e": {"Fe": 1.61, "F": -0.81}, "mean_basin_volumes_Å3": {"Fe": 9.7, "F": 12.1}}, "structure": {"cell": {"a": 5.074, "b": 5.201, "c": 5.132}, "sites": [["Fe", "4a", 0, 0, 0], ["F", "8c", 0.1676, 0.1555, 0.3479]], "relaxed_in": "r²SCAN+U (U = 2.5 eV on Fe)", "starting_structure": "a calculated one from the Alexandria database"}, "ground_state": {"method": "r²SCAN+U", "program": "our DFT code", "energy_above_hull_meV_per_atom": 29, "magnetic_order": "antiferromagnetic"}, "notes_on_the_results": {"notes": ["The remaining notes are on the crystal's structure and ground state.", "The crystal's relaxation began in space group Pa-3 with 12 atoms in the primitive cell, and didn't keep that symmetry.", "The crystal lies 29 meV per atom above another structure of this formula, a measured one (COD 9007536) in space group P4_2/mnm."]}, "run_times": {"this_property": ["Our DFT code, r²SCAN+U single point with Bader charges (12 atoms, 250 k-points, spin-polarised): 35 s on 16 vCPUs (Intel Xeon)."]}}